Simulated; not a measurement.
{"formula": "Rb4I3Br", "space_group": "Cmmm", "property": "Bader charges", "method": {"name": "r²SCAN+rVV10, with Bader's analysis of the density", "program": "our DFT code", "known_error": "In our tests on over 100 crystals, our DFT code's and VASP's mean charges of an element differed by 0.01 e in the median, and by about 0.3 e at most, in perchlorates, where our DFT code's match a calculation with all the electrons."}, "notes": ["A Bader charge is not an oxidation state: in a salt it's usually smaller, and in an alloy it also counts how the atoms share the space.", "Our own script averages the atoms' charges, and gives any maximum of the density on a bond between two like atoms of a non-metal or metalloid to those atoms.", "The values leave out spin–orbit coupling.", "The remaining notes are on the crystal's structure and ground state.", "The gap of a halide in r²SCAN+rVV10 is typically 25 to 35% too narrow, by our tests.", "With spin–orbit coupling a gap in r²SCAN+rVV10 is usually too narrow, so it needn't be nearer the real one than the gap without."], "values": {"mean_charges_e": {"Rb": 0.83, "I": -0.82, "Br": -0.85}, "mean_basin_volumes_Å3": {"Rb": 30.6, "I": 63.4, "Br": 52.0}}, "structure": {"cell": {"a": 10.177, "b": 14.387, "c": 5.085}, "sites": [["Rb", "4g", 0.2383, 0, 0], ["Rb", "4j", 0, 0.2438, 0.5], ["I", "2c", 0.5, 0, 0.5], ["I", "4e", 0.25, 0.25, 0], ["Br", "2d", 0, 0, 0.5]], "relaxed_in": "r²SCAN+rVV10", "starting_structure": "a calculated one from the Alexandria database"}, "ground_state": {"method": "r²SCAN+rVV10", "program": "our DFT code", "energy_above_hull_meV_per_atom": 7, "magnetic_order": "none"}, "notes_on_the_results": {"notes": ["The basins leave out 2% of the cell, where the density is under 0.001 electrons per bohr³."]}, "run_times": {"this_property": ["Our DFT code, r²SCAN+rVV10 single point with Bader charges (8 atoms, 120 k-points): 24 s on 4 vCPUs (Intel Xeon)."]}}